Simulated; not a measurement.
{"formula": "K2MgHfSe4", "space_group": "P2/m", "property": "spin–orbit splittings at the band edges", "method": {"name": "r²SCAN with spin–orbit coupling", "program": "dft", "known_error": "In our tests on 11 semiconductors with no atom heavier than tellurium, r²SCAN's split-off energies were typically 5% under the measured ones (in Carrier and Wei, arXiv:cond-mat/0403409), while its gaps are usually too narrow, and its spin splittings have had only one test against measurement (Sakano et al., arXiv:1205.3005)."}, "notes": ["The bands, and so the gap, were made self-consistent with spin–orbit coupling, with no atom moved.", "The crystal has an inversion, which with time reversal keeps every level twofold, so no band's spins are split.", "The remaining notes are on the crystal's structure and ground state.", "The gap in r²SCAN+rVV10 is typically 20 to 30% too narrow, by our tests.", "With spin–orbit coupling a gap in r²SCAN+rVV10 is usually too narrow, so it needn't be nearer the real one than the gap without."], "caution": "Some of these results are doubtful; see the notes after them.", "values": {"r²SCAN_gap_without_the_coupling_eV": 1.34, "r²SCAN_gap_with_the_coupling_eV": 1.22, "valence_top_at": "Γ", "conduction_bottom_at": "Γ", "valence_spin_splitting_meV": 0, "valence_spin_splitting_coefficient_α_eV_Å": 0, "conduction_spin_splitting_meV": 0, "conduction_spin_splitting_coefficient_α_eV_Å": 0}, "structure": {"cell": {"a": 6.902, "b": 3.96, "c": 7.836, "beta": 107.08}, "sites": [["K", "1a", 0, 0, 0], ["K", "1e", 0.5, 0.5, 0], ["Mg", "1f", 0, 0.5, 0.5], ["Hf", "1g", 0.5, 0, 0.5], ["Se", "2m", 0.2397, 0, 0.6936], ["Se", "2n", 0.2752, 0.5, 0.3007]], "relaxed_in": "r²SCAN+rVV10", "starting_structure": "a calculated one from the Alexandria database"}, "ground_state": {"method": "r²SCAN+rVV10", "program": "dft", "energy_above_hull_meV_per_atom": 10, "magnetic_order": "none"}, "notes_on_the_results": {"notes": ["Without the coupling, the valence edge at Γ has three levels within 435 meV. With it, the second pair of levels there lies 202 meV lower than the first, and the third 666 meV lower. The closest fit to one threefold level has a split-off energy of 416 meV. That doesn't count as a value, since levels so far apart may be unrelated, and fit by chance.", "Without the coupling, the conduction edge isn't a threefold level that lies clear of the other bands, so it gets no split-off energy.", "The remaining notes are on the crystal's structure and ground state.", "The crystal lies 10 meV per atom above another structure of this formula, one from our own calculations in space group C2/c."]}, "run_times": {"this_property": ["r²SCAN single point, 2 runs (8 atoms): 5 s (50 k-points) and 11 s (200 k-points) on 4 vCPUs (AMD EPYC).", "r²SCAN single point with band energies, 2 runs (8 atoms, 50 k-points): 6 s (bands at 25 k-points) and 13 s (bands at 116 k-points) on 4 vCPUs (AMD EPYC).", "r²SCAN+SOC single point with band energies (8 atoms, 50 k-points, with a search for the band edges over many further k-points): 10 s on 16 vCPUs (AMD EPYC).", "Together these used 5.0 vCPU-minutes."]}}